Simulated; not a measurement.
{"formula": "Na2CaSbH", "space_group": "P4/mmm", "property": "effective masses", "method": {"name": "r²SCAN without spin–orbit coupling or phonons, as the bare bands' conductivity masses, averaged over each edge's carriers at 300 K", "program": "The DFT code and BoltzTraP2 26.3.1", "known_error": "In our tests against HSE06 with spin–orbit coupling, r²SCAN's mean masses were 8% off for the electrons of 12 semiconductors and 13% off for the holes of nine, which were mostly too light."}, "notes": ["A carrier's mass is the harmonic mean over directions.", "The distance to the next band is the least at one k-point, among the states within 0.1 eV of the edge.", "Spin–orbit coupling on its heavy atoms can change the masses markedly.", "The remaining notes are on the crystal's structure and ground state.", "With spin–orbit coupling a gap in r²SCAN is usually too narrow, so it needn't be nearer the real one than the gap without."], "caution": "Some of these results are doubtful; see the notes after them.", "structure": {"cell": {"a": 4.638, "c": 5.025}, "sites": [["Na", "2e", 0, 0.5, 0.5], ["Ca", "1a", 0, 0, 0], ["Sb", "1c", 0.5, 0.5, 0], ["H", "1b", 0, 0, 0.5]], "relaxed_in": "r²SCAN", "starting_structure": "a calculated one from the Alexandria database"}, "values": {"electron_mass_mₑ": 0.47, "electron_masses_by_direction_mₑ": {"in the ab plane": 0.48, "along c": 0.44}, "electron_density_of_states_mass_mₑ": 0.8, "effective_density_of_conduction_states_at_300_K_per_cm3": 1.8e+19, "conduction_bottom_at": "A", "distance_to_the_next_conduction_band_eV": 0.0, "hole_mass_mₑ": 0.41, "hole_masses_by_direction_mₑ": {"in the ab plane": 0.36, "along c": 0.58}, "hole_density_of_states_mass_mₑ": 1.0, "effective_density_of_valence_states_at_300_K_per_cm3": 2.6e+19, "valence_top_at": "M", "distance_to_the_next_valence_band_eV": 0.0}, "ground_state": {"method": "r²SCAN", "program": "dft", "energy_above_hull_meV_per_atom": 20, "magnetic_order": "none"}, "notes_on_the_results": {"notes": ["Two bands meet at the conduction bottom, to within 5 meV.", "With spin–orbit coupling the valence top is at Z, so the holes' masses may differ from these.", "The remaining notes are on the crystal's structure and ground state.", "Without spin–orbit coupling, a narrow gap in r²SCAN of a compound of Sb, Te, Hg or Tl can be too wide as well as too narrow."]}, "run_times": {"this_property": ["r²SCAN single point with band energies, 6 runs (5 atoms, 5×5×5 k-mesh): from 7 s (bands at 60 k-points) to 12 s (bands at 250 k-points) on 4 vCPUs (Intel Xeon), summing to 54 s.", "BoltzTraP2, band interpolation and Boltzmann transport (5 atoms, 4 bands, 755 irreducible k-points): 26 s on 4 vCPUs (AMD EPYC).", "Together these used 5.3 vCPU-minutes."]}}